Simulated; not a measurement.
{"formula": "CaCu4Al2", "space_group": "I4/mmm", "property": "orbital make-up of the electronic states", "method": {"name": "r²SCAN, with Löwdin's projections of the states", "program": "our DFT code", "known_error": "In our tests on 61 crystals, our DFT code and VASP agreed within 0.05 eV on a centre and 1 point on a share nine times in ten, but another choice of orbitals often changes a share by 10 to 60% of itself, and typically moves a centre by 0.1 eV, or by 0.3 for an early metal's d and 0.7 for a metal's p."}, "notes": ["Our DFT code projects the states on free atoms' orbitals, made orthogonal by Löwdin's method, and our own script averages over energy, so counts and shares are approximate.", "A shell's centre is the mean energy of the middle 80% of its filled states, over all its element's atoms, and its marks are the means around their 10% and 90% points. Its count includes its share of the bonds, so a formally empty shell has one too.", "Energies are from the Fermi level, and states are counted down to −12 eV, or −17 for Al 3p. A shell may have gaps between its marks, so its centre is a mean and needn't be a level. Weight in a distant band can pull a mark far out, and the centre too.", "Densities of states are of both spins, and are converged to about 5%, except beside narrow peaks and in dips. Those at the Fermi level are averaged over about 0.1 eV, so beside a steep edge they take in its tail.", "The rest of the states lies in shells that aren't named, such as most elements' outer s, or in no orbital, as between the atoms. Most metals' empty p shells aren't projected on, so their neighbours' counts and shares take in part of that weight.", "The empty d shell of Ca is projected on for the shares, and not for the counts.", "The d shell of Ca is wide enough to take in part of the neighbours' states, so its weight at the Fermi level can be too high."], "structure": {"cell": {"a": 6.352, "c": 5.164}, "sites": [["Ca", "2a", 0, 0, 0], ["Cu", "8h", 0.309, 0.309, 0], ["Al", "4d", 0, 0.5, 0.25]], "relaxed_in": "r²SCAN", "starting_structure": "a calculated one from the Alexandria database"}, "values": {"filled_shells": {"Cu 3d": {"electrons_per_atom": 9.8, "centre_eV": -3.34, "lower_mark_eV": -4.3, "upper_mark_eV": -2.4}, "Al 3p": {"electrons_per_atom": 2.9, "centre_eV": -3.53, "lower_mark_eV": -6.9, "upper_mark_eV": -0.6}}, "states_at_the_fermi_level_per_eV_per_atom": 0.3, "mean_states_per_eV_per_atom_in_ranges_from_the_fermi_level": {"−1.5 to 0 eV": 0.34, "−0.3 to 0 eV": 0.33, "0 to 0.3 eV": 0.31, "0 to 1.5 eV": 0.25}, "shares_at_the_fermi_level_percent": {"Al 3p": 33, "Ca 3d": 19, "Cu 3d": 15, "the rest": 34}, "states_at_the_fermi_level_per_eV_per_atom_of_its_element": {"Ca 3d": 0.39, "Cu 3d": 0.076, "Al 3p": 0.35}}, "ground_state": {"method": "r²SCAN", "program": "our DFT code", "energy_above_hull_meV_per_atom": 30, "magnetic_order": "none"}, "notes_on_the_results": {"notes": ["Within 1.5 eV of the Fermi level the density of states, per eV and atom and averaged over about 0.1 eV, is highest (0.39) at −0.45 eV. Within 1.5 eV of the Fermi level it is lowest (0.14) at +1.15 eV."]}, "run_times": {"this_property": ["Our DFT code, r²SCAN single point with density of states, 2 runs (7 atoms, 9×9×9 k-mesh, 16×16×16 k-mesh for the density of states): 14 to 15 s each on 16 vCPUs (AMD EPYC).", "Of these, the runs added for the analysis of the shells (methods run: r²SCAN) used 3.7 vCPU-minutes.", "Of these, the runs added for the analysis of the Fermi level (methods run: r²SCAN) used 4.0 vCPU-minutes.", "A calculation may also rest on runs that weren't added for it."]}}